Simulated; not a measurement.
{"formula": "AgBr", "space_group": "Fm-3m", "property": "relaxed structure and ground state", "method": {"name": "LDA", "program": "dft", "in_general": "The crystal is relaxed with density functional theory in a plane-wave PAW code, using LDA, the local density approximation, with spin. DFT starts from a learned potential's guess (PET-MAD or PET-OMat) where that lies near the starting structure, and from the starting structure too where the guess goes far. A few collinear magnetic orders are tried wherever a moment survives, and the relaxation keeps the starting symmetry unless such an order lowers it. All this is at 0 K, for perfectly ordered crystals, without zero-point energy, spin–orbit coupling, a Hubbard U or long-range dispersion forces.", "caveats": ["Its PAW files were made for PBE, and in tests two programs' LDA formation energies typically differed by 0.01 eV per atom, and by 0.02 in oxides."]}, "structure": {"cell": {"a": 5.585}, "sites": [["Ag", "4a", 0, 0, 0], ["Br", "4b", 0.5, 0.5, 0.5]], "relaxed_in": "LDA", "starting_structure": "a measured one from the Crystallography Open Database", "before_relaxation": {"space_group": "Fm-3m", "cell": {"a": 5.772}, "sites": [["Ag", "4a", 0, 0, 0], ["Br", "4b", 0.5, 0.5, 0.5]]}}, "values": {"volume_Å3_per_atom": 21.77, "density_g_per_cm3": 7.16, "formation_energy_eV_per_atom": -0.239, "band_gap_eV": 0.38, "least_direct_gap_eV": 2.62, "magnetic_order": "none"}, "measured": ["Measured at an unlisted temperature: a = 5.772 Å (Hull and Keen, Physical Review B, 1999; COD 9011682). The relaxed volume is 9.4% smaller."], "notes_on_the_results": {"notes": ["Relaxed AgBr: space group Fm-3m, 2 atoms in the primitive cell, 21.77 Å³ per atom, 7.16 g/cm³", "Neighbours: Ag has 6 Br at 2.79 Å [AgBr₆ octahedron]. Br has 6 Ag at 2.79 Å. The shortest Ag–Ag distance is 3.95 Å.", "Formation energy: −0.239 eV per atom, from fcc Ag (space group Fm-3m) and solid Br₂ (space group Cmce).", "Magnetism: no moments. No lower state came from starting with parallel or opposed spins.", "Band gap (LDA): 0.38 eV, indirect, from L to Γ. The least direct gap is 2.62 eV, at Γ."]}, "run_times": {"this_calculation": ["LDA single point, 6 runs: from 1 s (2 atoms, 6×6×6 k-mesh, spin-polarised) to 5 s (4 atoms, 256 k-points, spin-polarised, light settings) on 4 vCPUs, summing to 10 s.", "LDA relaxation (2 atoms, 7×7×7 k-mesh, 5 steps): 4 s on 4 vCPUs (Intel Xeon).", "LDA single point with band energies, 2 runs (2 atoms, 8×8×8 k-mesh): 1 s (bands at 108 k-points) and 1 s (bands at 5 k-points) on 4 vCPUs (Intel Xeon).", "Together these used 64 vCPU-seconds."]}}